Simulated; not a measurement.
{"material": "P6₃/mmc PtSn(10-10) on P6₃/mmc CrSb(10-10)", "family": "joints between two conductors", "design": {"substrate": "CrSb", "film": "PtSn", "fit": 1}, "method": "One abrupt interface between two stoichiometric slabs in vacuum, at 0 K, with the film strained to the substrate. Indices are on the axes of each space group's standard setting. Each crystal was relaxed beforehand in r²SCAN+rVV10 in VASP. The learned potential PET-MAD ranked its faces and endings, and with D3 chose the arrangement, and but for magnetic metals and some other magnets set the film's thinning and inner displacements and each slab's far face, which DFT holds as they are. r²SCAN+rVV10 in our DFT code (PAW, 480 eV, dipole correction) relaxed up to 6 Å on each side of the interface, and the same atoms of each slab alone, for up to three pairs of endings. The values are those of the pair with the highest work of separation less the cost of its two cuts, which is the potential's less what the bare slabs gain in DFT.", "check_against_measurements": {"summary": "The works were compared with published values for 30 pairs. The 6 pairs of solid elements, whose values rest on estimated surface energies, were 0.27 J/m² off (root mean square), but the 24 of a metal on a carbide, nitride or boride, mostly measured as liquid drops and then raised by 28% (the median by which the solid metals' calculated surface energies exceed their liquids' measured surface tensions), were 1.3 J/m² too high on average, and their differences hardly beat predicting none (1.15 against 1.26 J/m²). The work functions of 41 faces, nearly all of elements, were 0.31 eV off, and 0.11 eV too low on average. Works between other compounds, and the distance, are unchecked. About a fifth of the library was added after this comparison: most of its magnets, ordered alloys and semimetals, every crystal of over 24 atoms, and those with Pr, Nd or a noble gas.", "properties": {"work of separation": {"bar": "missed, with an error in a change of 1.18 J/m², against a bar of 0.45 and 1.44 for predicting no change", "least_change_taken_as_resolved": "1.45 J/m²"}, "contact potential": {"bar": "missed, with an error in a change of 0.41 eV, against a bar of 0.30 and 0.82 for predicting no change", "least_change_taken_as_resolved": "0.45 eV"}}}, "warnings": ["r²SCAN often makes a magnetic metal's moments too large, as it may CrSb's.", "Nothing tests how far the two crystals would react in time, or whether this interface could be grown. Other faces, endings or oxygen contents can give very different values."], "substrate": {"formula": "CrSb", "space_group": "P6_3/mmc", "lattice_lengths_A": [4.161, 4.161, 5.501], "face": "(10-10)", "cells_in_the_ending": 1, "outer_planes_before_relaxing": "Sb, Cr₂ at 1.2 Å, Sb at 2.4 Å", "on_the_relaxed_bare_face": "each element's outermost atom lies at a depth of 0.0 Å for Sb and 1.2 Å for Cr", "space_group_note": "The group is that without the spins. The cell was relaxed in a magnetic order of lower symmetry.", "bare_work_function_eV": 5.01}, "film": {"formula": "PtSn", "space_group": "P6_3/mmc", "lattice_lengths_A": [4.128, 4.128, 5.466], "face": "(10-10)", "cells_in_the_ending": 1, "outer_planes_before_relaxing": "Sn, Pt₂ at 1.2 Å, Sn at 2.4 Å", "on_the_relaxed_bare_face": "each element's outermost atom lies at a depth of 0.0 Å for Sn and 1.1 Å for Pt", "note": "The lattice lengths are the unstrained crystal's, and the bare levels the strained film's.", "bare_work_function_eV": 4.52}, "fit": "1 cell of PtSn(10-10) on 1 of CrSb(10-10), with [1-210] along [1-210], in 22.9 Å² and 32 atoms; the film is strained by +0.8% and +0.6% in the plane and −0.6% along its normal", "values": {"work_of_separation_J_per_m2": 2.34, "shortest_distance_across_A": 2.75, "contact_potential_eV": -0.49}, "standard_errors": {}, "definitions": {"work_of_separation_J_per_m2": "The energy to part the interface into two relaxed slabs, with the film still strained.", "shortest_distance_across_A": "The shortest distance between an atom of the substrate and one of the film.", "contact_potential_eV": "The film's work function less the substrate's, on the bare faces that join."}, "search": ["the learned potential PET-MAD, with D3's dispersion, relaxed 32 placings, and has a work of separation of 2.62 J/m² for this one", "CrSb ends, before relaxing and in one cell of its face, in Sb, Cr₂ at 1.2 Å, Sb at 2.4 Å", "PtSn ends, before relaxing and in one cell of its face, in Sn, Pt₂ at 1.2 Å, Sn at 2.4 Å", "the potential has no spin, and was given V in place of Cr", "in the search, magnetic CrSb kept its bulk's structure throughout"], "other_endings": [], "bonding": "shortest distance across 2.75 Å (Pt–Sb, the film's atom first); contacts within 1.17 times their covalent radii and 0.7 Å of both atoms' shortest: Pt–Sb 8.7 per nm² at 2.75 Å, Sn–Cr 8.7 per nm² at 2.82 Å", "magnetism": ["bulk CrSb is antiferromagnetic, with 3.4 µB on Cr, which came lowest from 6 collinear starts in VASP's r²SCAN before it was relaxed, by 107 meV for each magnetic atom; longer and non-collinear orders weren't tried, and the real crystal's may differ", "in our DFT code's spheres, which differ from VASP's, its magnetic atoms nearest the interface have 3.2 µB on Cr, against 3.4 µB on Cr at the bare face; inside the slab they have 3.2 µB on Cr", "CrSb's cells are counted as magnetic ones, and its slab's moments needn't cancel", "with spins started as in the bulk, the joined cell has 0.0 µB, and its parts 0.0"], "moments_of_the_structures_atoms_bohr_magnetons": [-0.0, 3.42, -3.42, 0.0, -0.0, 3.21, -3.21, 0.0, -0.0, 3.18, -3.18, 0.0, 0.0, 3.21, -3.21, -0.0, -0.0, -0.0, 0.0, -0.0, -0.0, -0.01, 0.01, -0.0, -0.0, 0.01, -0.01, -0.0, 0.0, -0.01, 0.01, -0.0], "structure": {"cell_A": [[4.161, 0.0, 0.0], [0.0, 5.501, 0.0], [0.0, 0.0, 40.32]], "symbols": "Sb Cr Cr Sb Sb Cr Cr Sb Sb Cr Cr Sb Sb Cr Cr Sb Sn Pt Pt Sn Sn Pt Pt Sn Sn Pt Pt Sn Sn Pt Pt Sn", "substrate_atoms": 16, "positions_from_the_learned_potential_A": [[0.0, 1.38, 6.59], [2.08, 0.0, 7.79], [2.08, 2.75, 7.79], [4.16, 4.13, 8.99], [2.08, 1.38, 10.2], [4.16, 0.0, 11.4], [4.16, 2.75, 11.4], [2.08, 4.13, 12.6], [0.0, 1.38, 13.8], [2.08, 0.0, 15.0], [2.08, 2.75, 15.0], [4.16, 4.13, 16.2], [2.08, 1.38, 17.4], [0.0, 0.0, 18.6], [0.0, 2.75, 18.6], [2.08, 4.13, 19.8], [2.07, 4.12, 33.73], [4.15, 0.02, 32.71], [4.15, 2.73, 32.71], [2.07, 1.37, 31.6], [4.15, 4.12, 30.38], [2.07, 5.5, 29.23], [2.07, 2.74, 29.23], [4.15, 1.37, 28.08], [2.07, 4.12, 26.87], [4.15, 5.5, 25.72], [4.15, 2.74, 25.72], [2.07, 1.37, 24.56], [4.15, 4.12, 23.35], [2.07, 5.5, 22.21], [2.07, 2.75, 22.21], [4.15, 1.37, 21.02]], "relaxed_positions_A": [[0.0, 1.38, 6.59], [2.08, 0.0, 7.79], [2.08, 2.75, 7.79], [4.16, 4.13, 8.99], [2.08, 1.38, 10.2], [4.16, 0.0, 11.4], [4.16, 2.75, 11.4], [2.08, 4.13, 12.6], [0.0, 1.38, 13.8], [2.08, 0.0, 15.0], [2.08, 2.75, 15.0], [4.16, 4.13, 16.19], [2.08, 1.37, 17.41], [-0.0, 0.0, 18.58], [-0.0, 2.75, 18.58], [2.08, 4.13, 19.78], [2.07, 4.13, 33.73], [4.15, 0.02, 32.71], [4.15, 2.73, 32.71], [2.07, 1.37, 31.61], [4.15, 4.13, 30.39], [2.07, 5.5, 29.23], [2.07, 2.75, 29.24], [4.15, 1.37, 28.08], [2.07, 4.12, 26.87], [4.15, 5.5, 25.71], [4.15, 2.75, 25.71], [2.07, 1.37, 24.53], [4.16, 4.12, 23.34], [2.07, 5.49, 22.17], [2.08, 2.76, 22.17], [4.16, 1.37, 21.04]], "largest_force_eV_per_A": 0.018}, "run_times": ["structure search with the learned potential PET-MAD and D3 (32 atoms): 115 s on 16 vCPUs (AMD EPYC).", "r²SCAN+rVV10 relaxation of a slab in our DFT code, 3 runs (16 to 32 atoms): 63 to 142 s each on 16 vCPUs (AMD EPYC, Intel Xeon).", "r²SCAN+rVV10 single point of a slab in our DFT code, 3 runs (16 to 32 atoms): 23 to 231 s each on 16 vCPUs (AMD EPYC, Intel Xeon)."]}